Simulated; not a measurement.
{"formula": "K2Ag2GeBr6", "space_group": "C2/m", "property": "relaxed structure and formation energy", "method": {"name": "r²SCAN+rVV10", "program": "dft"}, "notes": ["A learned potential took the relaxation's first steps, and DFT finished it. No distortion of lower symmetry was looked for, except any that an order of spins or orbitals brings, so the crystal may be unstable against one.", "The hull is built from a list of measured and predicted phases of these elements, in the same method. Most of those were relaxed by a learned potential and then loosely by DFT, which in a few left the potential's cell as it was.", "In our tests the cohesive energies of 22 transition metals missed by 0.4 eV per atom on average, and a compound carries its elements' errors in proportion.", "A label such as Br1 counts that element's sites, in the structure's order.", "The formation energy is relative to bcc K, fcc Ag, diamond Ge and solid Br₂.", "Our list of phases has no other structure of this formula, so none was compared.", "r²SCAN+rVV10 puts Cu's and Ag's filled d levels too high, so such a compound's gap is typically 1 to 2 eV too narrow, and can close."], "values": {"formation_energy_eV_per_atom": -0.97, "energy_above_hull_meV_per_atom": 82, "cohesive_energy_eV_per_atom": 2.89, "band_gap_eV": 2.14, "gap_is_direct": false, "least_direct_gap_eV": 2.21, "density_g_per_cm3": 4.1, "volume_Å3_per_atom": 31.15, "magnetic_order": "none", "dimensions_of_bonding": 3, "is_polar": false, "nearest_neighbours_Å": {"Ag–Br": 2.56, "Ge–Br": 2.78, "K–Br": 3.23}, "neighbours": {"K": "8 Br (5 at 3.23 to 3.31 and 3 at 4.06 to 4.13 Å) and 1 Ag at 3.81 Å [4 more Br at 4.81 to 4.93 Å]", "Ag": "5 Br (1 at 2.56, 2 at 2.68 and 2 at 3.36 Å) and 1 Ag at 2.78 Å", "Ge": "6 Br (2 at 2.78 and 4 at 2.79 Å) [GeBr₆ octahedron, angles 87 to 93°]", "Br1": "1 Ag at 2.56 Å, 1 Ge at 2.78 Å (Ag–Br–Ge 163°) and 4 K (1 at 3.23, 2 at 4.06 and 1 at 4.13 Å)", "Br2": "2 Ag at 2.68 and 3.36 Å, 1 Ge at 2.79 Å and 2 K at 3.27 and 3.31 Å"}, "lowest_mixture_of_other_formulas": [{"formula": "K3Ge2Br7", "space_group": "P2_1/c", "share_of_atoms": 0.545, "formation_energy_eV_per_atom": -1.308, "structure_is_by_analogy": true}, {"formula": "AgBr", "space_group": "Fm-3m", "share_of_atoms": 0.364, "formation_energy_eV_per_atom": -0.436, "structure_is_from": "the Materials Project"}, {"formula": "KBr", "space_group": "Fm-3m", "share_of_atoms": 0.091, "formation_energy_eV_per_atom": -1.979, "structure_is_from": "the Materials Project"}], "energy_above_that_mixture_meV_per_atom": 82}, "structure": {"cell": {"a": 14.28, "b": 7.595, "c": 7.309, "beta": 120.18}, "sites": [["K", "4i", 0.2471, 0, 0.6849], ["Ag", "4i", 0.4218, 0, 0.2864], ["Ge", "2a", 0, 0, 0], ["Br", "4i", 0.214, 0, 0.0903], ["Br", "8j", 0.0629, 0.2523, 0.3178]], "relaxed_in": "r²SCAN+rVV10", "before_relaxation": {"source": "a calculated one from the Alexandria database", "space_group": "C2/m", "cell": {"a": 13.953, "b": 7.972, "c": 7.778, "beta": 119.75}, "sites": [["K", "4i", 0.2371, 0, 0.6816], ["Ag", "4i", 0.4362, 0, 0.2823], ["Ge", "2a", 0, 0, 0], ["Br", "4i", 0.2211, 0, 0.0868], ["Br", "8j", 0.0644, 0.2433, 0.3054]]}}, "notes_on_the_results": {"notes": ["Through its 5 Br, Ag shares a face with 1 Ag, and corners with 5 Ge. Through its 6 Br, Ge shares corners with 10 Ag. That count leaves out K.", "No moments survive from a start with parallel spins.", "The band gap is indirect, from a point near k = (0, 0.3, 0.5) to the zone-boundary point k = (0, 0, 0.5). At their nearest, the two edges' k-points lie 0.25 Å⁻¹ apart. The least direct gap lies at the zone-boundary point k = (0, 0, 0.5). Here k is in the reciprocal axes of the conventional cell."], "on_the_method": {"known_error": "On compounds with a large volume per atom in our tests, it missed measured formation enthalpies by 0.06 eV per atom and volumes by 1.7% on average. Its competing phases and elements may have used any of our builds. Put on one zero, their energies agreed within 0.13 meV per atom in nine of ten, but about one magnetic run in fifty ended in another state."}}, "run_times": {"relaxation_and_ground_state": ["The learned potential PET-MAD, first guess at the structure, which DFT may not use (11 atoms): 9 s on 4 vCPUs (AMD EPYC).", "r²SCAN+rVV10 single point (11 atoms, 3×3×3 k-mesh, spin-polarised): 15 s on 4 vCPUs (Intel Xeon).", "r²SCAN+rVV10 single point (11 atoms, 120 k-points): 7 s on 16 vCPUs (Intel Xeon).", "r²SCAN+rVV10 relaxation (11 atoms, 3×3×3 k-mesh, 6 steps): 8 s on 16 vCPUs (AMD EPYC).", "r²SCAN+rVV10 single point with band energies (11 atoms, 30 k-points, bands at 82 k-points): 16 s on 16 vCPUs (Intel Xeon).", "r²SCAN+rVV10 single point with band energies, 2 runs (11 atoms, 30 k-points): 16 s (bands at 25 k-points) and 21 s (bands at 17 k-points) on 4 vCPUs (Intel Xeon).", "Together these used 12 vCPU-minutes."]}}